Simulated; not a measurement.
{"formula": "PuCoSb", "space_group": "F-43m", "property": "effective masses", "method": {"name": "r²SCAN without spin–orbit coupling or phonons, as the bare bands' conductivity masses, averaged over each edge's carriers at 300 K", "program": "The DFT code and BoltzTraP2 26.3.1", "known_error": "We have no test on magnets or on bands as narrow as its electrons', whose masses depend strongly on the functional, and whose real carriers often hop as small polarons."}, "notes": ["The distance to the next band is the least at one k-point, among the states within 0.1 eV of the edge.", "A density-of-states mass is that of one band with both spins which would hold as many carriers.", "Spin–orbit coupling splits a degenerate valence top, and in our tests on nine cubic crystals made the holes' density-of-states mass 1.8 times lighter.", "The moments are held in their order, which a real crystal may have lost at 300 K. Another order, even of nearly the same energy, can halve or double a heavy mass.", "In reality an actinide's 5f bands are much changed by spin–orbit coupling and by correlation, which are left out, so the figures for any edge that is made of them are only a rough guide.", "The remaining notes are on the crystal's structure and ground state.", "r²SCAN puts the magnetic metals Cr, Fe and Co too low in energy beside many of their compounds, so one that has been made can seem unstable, most of all where that element is among its competing phases.", "A partly filled 5f shell has several states in r²SCAN, and a calculation can end in one that is up to 0.1 eV per atom above the lowest, with another gap and another ranking of the magnetic orders.", "The ground state's two gaps alone don't show whether spin–orbit coupling has inverted the bands.", "r²SCAN's large moments can open a gap in a chalcogenide or pnictide of Fe, Co or Ni that is really a metal, as FeSe is, though a real gap may also be over twice as wide.", "r²SCAN can choose the wrong magnetic order, or give one to a crystal that really has none."], "caution": "Some of these results are doubtful; see the notes after them.", "structure": {"cell": {"a": 6.392}, "sites": [["Pu", "4a", 0, 0, 0], ["Co", "4c", 0.25, 0.25, 0.25], ["Sb", "4b", 0.5, 0.5, 0.5]], "relaxed_in": "r²SCAN", "starting_structure": "a calculated one from the Alexandria database"}, "values": {"electron_mass_mₑ": 10, "electron_density_of_states_mass_mₑ": 23, "effective_density_of_conduction_states_at_300_K_per_cm3": 2.8e+21, "conduction_bottom_at": "Γ", "distance_to_the_next_conduction_band_of_its_spin_eV": 0.0, "distance_to_the_conduction_bottom_of_the_other_spin_eV": 0.29, "hole_mass_mₑ": 0.39, "hole_density_of_states_mass_mₑ": 0.72, "effective_density_of_valence_states_at_300_K_per_cm3": 1.5e+19, "valence_top_at": "Γ", "distance_to_the_next_valence_band_of_its_spin_eV": 0.0, "distance_to_the_valence_top_of_the_other_spin_eV": 0.02}, "ground_state": {"method": "r²SCAN", "program": "dft", "energy_above_hull_meV_per_atom": 126, "magnetic_order": "ferrimagnetic"}, "notes_on_the_results": {"notes": ["Spin–orbit coupling, which is left out, takes much of r²SCAN's gap, so the real masses may be far from these, and even several times lighter.", "Three bands of one spin meet at the conduction bottom, to within 5 meV.", "Three bands of one spin meet at the valence top, to within 5 meV.", "HSE06 puts the conduction bottom in the other spin, so the electrons' masses may differ from these.", "The gap of these bands, 0.13 eV, is well under HSE06's, 0.58, so their edges may be other states than the real ones, or have other shapes.", "The real crystal may be a metal, without these band edges.", "The remaining notes are on the crystal's structure and ground state.", "The ground state's moments on plutonium are the spins alone, without the orbital moments that spin–orbit coupling brings. The real moments on plutonium, and their order, may be quite different, or they may vanish."]}, "run_times": {"this_property": ["r²SCAN single point with band energies, 6 runs (3 atoms, 8×8×8 k-mesh, spin-polarised): from 13 s (bands at 35 k-points) to 47 s (bands at 320 k-points) on 4 vCPUs (Intel Xeon), summing to 2.9 min.", "BoltzTraP2, band interpolation and Boltzmann transport (3 atoms, 10 bands, 391 irreducible k-points): 29 s on 4 vCPUs (AMD EPYC).", "Together these used 14 vCPU-minutes."]}}